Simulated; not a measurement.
{"formula": "TiFeCuAl", "space_group": "F-43m", "property": "band gap", "method": {"name": "HSE06, without phonons or spin–orbit coupling", "program": "dft", "known_error": "In our tests HSE06 closed several narrow gaps, of up to 0.3 eV, and an optical one of 0.75 eV. A zero can also be false where the real crystal has a lower symmetry."}, "notes": ["The remaining notes are on the crystal's structure and ground state.", "r²SCAN puts the magnetic metals Cr, Fe and Co too low in energy beside many of their compounds, so one that has been made can seem unstable, most of all where that element is among its competing phases.", "r²SCAN can give a metal moments that are too large, or that the real one lacks, and can choose the wrong order."], "caution": "The crystal's structure or ground state is in some doubt; see the notes after the results.", "values": {"band_gap_eV": 0.0}, "structure": {"cell": {"a": 5.948}, "sites": [["Ti", "4a", 0, 0, 0], ["Fe", "4c", 0.25, 0.25, 0.25], ["Cu", "4d", 0.75, 0.75, 0.75], ["Al", "4b", 0.5, 0.5, 0.5]], "relaxed_in": "r²SCAN", "starting_structure": "a calculated one from the Open Quantum Materials Database"}, "ground_state": {"method": "r²SCAN", "program": "dft", "energy_above_hull_meV_per_atom": 31, "band_gap_eV": 0.0, "magnetic_order": "antiferromagnetic"}, "notes_on_the_results": {"notes": ["The remaining notes are on the crystal's structure and ground state.", "In its magnetic order, a distortion strains the crystal by up to 0.3%, which is averaged out in the structure that is given."]}, "run_times": {"this_property": ["HSE06 single point with band energies (8 atoms, 245 k-points, bands at 11 k-points, spin-polarised): 50 s on 16 vCPUs (AMD EPYC).", "HSE06 single point (8 atoms, 245 k-points, spin-polarised): 47 s on 16 vCPUs (AMD EPYC).", "Together these used 26 vCPU-minutes."]}}